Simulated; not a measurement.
{"title": "F₂ breaking the Si–Si back bond of (*Si)(*SiH)₂SiF, on Si(110), with one H on each top Si atom", "sort": "cleavage of a back bond", "process": "chemical etching, by neutral molecules or atoms in a vacuum, with no ions, light or solvent", "equation": "(*Si)(*SiH)₂SiF + F₂(g) → (*SiH)₂SiF₂ + *SiF", "notation": "A star marks an atom that is bound to the rest of the solid, a dot a dangling bond, and (g) one molecule or atom in the gas.", "surface": "Si(110), with one H on each top Si atom. On the reacting Si atom, F took the place of H.", "molecules": ["F₂, fluorine"], "series": [{"series": "A molecule breaks one of a surface atom's bonds (the proton's relay: none; the surface: Si(110), with one H on each top Si atom; the site: 1; the bond: to *Si (a back bond); the atom's end groups: F; the atom's bonds to the solid: 3)", "what_changes": "the etchant", "here": "F₂"}, {"series": "A molecule breaks one of a surface atom's bonds (the etchant: F₂; the proton's relay: none; the surface: Si(110), with one H on each top Si atom; the site: 1; the atom's end groups: F; the atom's bonds to the solid: 3; the kind of bond: one to the solid)", "what_changes": "the bond", "here": "to *Si (a back bond)"}, {"series": "A molecule breaks one of a surface atom's bonds (the etchant: F₂; the proton's relay: none; the surface: Si(110), with one H on each top Si atom; the site: 1; the bond: to *Si (a back bond); the atom's bonds to the solid: 3)", "what_changes": "the atom's end groups", "here": "F"}, {"series": "A molecule breaks one of a surface atom's bonds (the etchant: F₂; the proton's relay: none; the atom's end groups: F; the atom's bonds to the solid: 3; the kind of bond: one to the solid)", "what_changes": "the surface and its site, and where an atom has unlike bonds the one that breaks", "here": "Si(110), with one H on each top Si atom; site 1; (*Si)(*SiH)₂SiF; bond to *Si (a back bond)"}, {"series": "A molecule breaks one of a surface atom's bonds (the etchant: F₂; the proton's relay: none; the surface: Si(110), with one H on each top Si atom; the site: 1; the atom's end groups at first: F; the kind of bond: one to the solid; the earlier steps' gas: HF)", "what_changes": "the number of earlier steps on that atom, and where an atom has unlike bonds the one that breaks", "here": "0, (*Si)(*SiH)₂SiF, bond to *Si (a back bond)"}, {"series": "A molecule breaks one of a surface atom's bonds (the etchant: X₂; the proton's relay: none; the surface: Si(110), with one H on each top Si atom; the site: 1; the bond: to *Si (a back bond); the atom's end groups: X; the atom's bonds to the solid: 3)", "what_changes": "the halogen X", "here": "F"}], "method": {"slab": "The slab was cut from the bulk crystal, with 5 atomic layers and an H-capped back. The lowest layer and its H are held. For this record DFT relaxed all but the 24 held atoms of the slab's 84 (Si₆₀H₂₃F), in a periodic cell of 11.53 by 10.87 Å at 90° (1.25 nm²) that is 25 Å high. The cell's sides and the held atoms' places were set beforehand, with our DFT code, another plane-wave PAW code.", "dft": "Plane-wave PAW DFT in VASP 6.6.1, with a cutoff of 500 eV, a 2×2 mesh of k-points shifted from Γ by 0.5 and 0.5 of a step, Gaussian smearing of 0.01 eV and a dipole correction. Each gas is one molecule in a box, at the same cutoff. The PAW datasets are VASP's F_GW_new, H_GW and Si, whose projectors are applied in real space on slabs. Structures were converged on r²SCAN+rVV10's own forces, to 0.03 eV/Å unless a doubt says otherwise, by our optimiser, in which a learned potential only chooses the next point. Each energy is then a single point from a fresh start, with its total moment held at a whole number. Where a closed shell on a slab had orbitals that polarise easily, or a narrow gap, a start with opposed moments was tried too, and a triplet if that won, if the gap was narrow or, in r²SCAN+rVV10, if one atom had filled and empty levels close together. A molecule with a small gap was tried at other total moments. Other methods began from r²SCAN+rVV10's moments, and on a slab kept an open shell's total. The lowest state is given, and that search can miss a lower one. The values in HSE06-D3(BJ), rev-vdW-DF2 and RPBE are such single points on r²SCAN+rVV10's structures, and not those methods' own minima or saddles. RPBE has no dispersion term, so can put a state that dispersion binds, as it does a large adsorbed molecule, far too high. Short launches in RPBE start each run, seed its spins, and print the charges of r²SCAN+rVV10's orbitals, which they then hold still. Their energies and forces, of which VASP can warn, aren't used. HSE06's exact exchange is on VASP's coarser grid (PRECFOCK = Fast), which by an estimate puts about 1% of such cases off by 0.02 to 0.05 eV, or over 10% of a small value.", "search": "Paths were searched with the potential PET-MAD (PET-MAD-S 1.6, learned from r²SCAN without spin), with D3(BJ) added. From 1 choice of reacting atoms it relaxed 80 poses with the bonds half made, tried to climb from 16 of them to saddles, and drove the bonds from 26 other starts, and found 0 paths. A path, or another reaction altogether, may exist. Beside those counts, a second search from 37 new starts, with another learned potential, offered DFT no further path. Paths that begin after some other reaction were refused. That was so for 9 of the first search's tries, so another reaction may come first. Products with no other broken bond were also sought from every side of the bond. A further try sought open lines along which to lead the etchant to the bond, but none looked promising in PET-MAD, so DFT followed none.", "zero_point_terms": "They are harmonic, from the vibrations of 12 atoms at and around the reacting bonds, with all the others held. DFT's are from central differences of 0.03 Å, which soften the turning of an X–H, so that a free H₂'s or HF's reads up to about 200i cm⁻¹. "}, "known_errors": ["Where 17 saddles from the same search were set against experiments, mostly for small molecules on silicon and metals, r²SCAN+rVV10's energy from the gas was off by 0.38 eV on average (70% of their mean size), and too low in 16. Against seven measured activation energies of eliminations from silanes, halodisilanes and germanes in the gas, r²SCAN+rVV10 with zero-point terms was off by 0.18 eV on average (8%), and missed our mark on the changes between like reactions (0.28 eV off, or about 100% of their mean size). On those molecules ωB97M-V (7%) and CCSD(T) (5%) met our marks. The highest step of one atom's removal didn't predict the measured activation energies of eight whole etches of Si and SiO₂, and missed our mark. Three of those, all by halogens or their atoms, had a stage for which no path to a stable product was found, and the other five were off by 0.8 eV on average (about 80%). These checks, and any counts of repeated searches, are from calculations in our DFT code, another code. The quickest 26 of 28 steps that were searched afresh in both codes had the same sort of outcome, though in one a search found only a part of the path. Their r²SCAN+rVV10 barriers and other energies differed by a mean 0.018 eV (under 2%), and by at most 0.05 eV but for two reaction energies (0.13 and 0.28 eV), whose searches probably found different products. The other 2 weren't compared.", "In a random 44 steps with a whole barrier, a harder search from another seed moved that by a mean 0.04 eV (3%), and lowered no highest saddle by over 0.05 eV, but in two it found only a barrier 0.3 or 0.5 eV (5 or 48%) higher. Of eight with a partial or stray path, it lowered one by 1.05 eV (75% of those barriers' mean). Of 11 with no barrier, it gave a saddle in one. ", "Energies are electronic ones, extrapolated to no smearing, with no zero-point, thermal or entropy terms and no spin–orbit coupling. They hold for this slab and coverage, and the slab's size wasn't varied for this case."], "doubts": ["In this step both of the molecule's halves form new bonds. A step in which one atom is taken and the rest escapes as a radical wasn't searched, and may be easier."], "reacting_bonds": {"mechanism_searched": "The reacting Si atom gains F, and the Si atom from which it parts gains F.", "where_the_product's_search_began": "directly", "bonds_to_form": ["Si49–F85", "Si46–F86"], "bonds_to_break": ["F85–F86", "Si49–Si46"]}, "outcome": "No path for this step was found, so the barrier is unknown. The search ended thus: “The search with the potential found no path.” The product is the lowest that a separate search with the potential found, relaxed by DFT. But a freer search for the etchant's first reaction there, which has a record of its own, did find a path on which this bond parts.", "values": [{"quantity": "barrier", "definition": "No path was found.", "eV": null}, {"quantity": "reaction energy", "definition": "The energy of the surface after the step less that of the reactants apart. It's negative where the step releases energy. In the surface after the step F86 lies 2.0 Å under Si49, where it may not get directly from the gas.", "eV": {"r²SCAN+rVV10": -7.6, "HSE06-D3(BJ)": -7.32, "rev-vdW-DF2": -7.2, "RPBE": -6.75}, "agreement": "The slab's 3 methods with dispersion agree on the sign, and span 0.40 eV, or 5% of r²SCAN+rVV10's value. RPBE, without dispersion, has the same sign as r²SCAN+rVV10.", "zero_point_term_to_add_eV": {"r²SCAN+rVV10": 0.08}}], "states": {"about": "All of these are r²SCAN+rVV10's, unless a key names another method. An atom's number is its place in the cell, and a bonded neighbour is any atom within about 1.3 times the sum of the covalent radii, which at a saddle can be a mere contact. Energies count from the surface before the step, with any arriving gas far away. Stiff vibrations are the harmonic ones above 1300 cm⁻¹, of the atoms around the reacting bonds alone. A slab's gap and edges are those of the whole thin slab at its k-points, surface states and underside included, so they aren't the material's own. Those points omit Γ, so they can overstate even the slab's gap, and serve only to compare states. Where a molecule has no bound empty level, its LUMO is a state of its box. The dipole is the whole cell's, and is positive where its positive end is on top. Bader's charges are left out where their basins were doubtful, and on a slab with covalent bonds between like atoms, where their signs can mislead. Hirshfeld's are on another scale, and are usually several times smaller. ", "in_order": [{"state": "the surface before the step", "is": "a minimum", "lengths_Å": {"Si49–Si46": 2.35}, "stiff_vibrations_per_cm": [2146, 2149], "bonded_neighbours_Å": {"Si46": "Si49 2.35, Si28 2.35, Si37 2.35, Si39 2.35", "Si49": "F84 1.62, Si58 2.34, Si56 2.35, Si46 2.35"}, "hirshfeld_charges_e": {"Si46": -0.01, "Si49": 0.18}, "gap_eV": {"r²SCAN+rVV10": 2.08, "HSE06-D3(BJ)": 2.51}, "band_edges_from_the_vacuum_eV": {"r²SCAN+rVV10": {"highest_filled": -5.45, "lowest_empty": -3.37}, "HSE06-D3(BJ)": {"highest_filled": -5.7, "lowest_empty": -3.18}}, "dipole_e_Å": -0.1}, {"state": "the arriving gas", "is": "a molecule of F₂", "lengths_Å": {"F85–F86": 1.4}, "bonded_neighbours_Å": {"F85": "F86 1.40", "F86": "F85 1.40"}, "hirshfeld_charges_e": {"F85": 0.0, "F86": 0.0}, "homo_lumo_gap_eV": {"r²SCAN+rVV10": 4.66, "HSE06-D3(BJ)": 7.13}}, {"state": "the surface after the step", "is": "a minimum", "energy_eV": -7.6, "lengths_Å": {"Si49–F85": 1.6, "Si46–F86": 1.64, "F85–F86": 2.62, "Si49–Si46": 4.19}, "stiff_vibrations_per_cm": [2147, 2148], "bonded_neighbours_Å": {"Si46": "F86 1.64, Si28 2.34, Si37 2.34, Si39 2.34", "Si49": "F85 1.60, F84 1.61, Si58 2.37, Si56 2.37", "F85": "Si49 1.60", "F86": "Si46 1.64"}, "hirshfeld_charges_e": {"Si46": 0.16, "Si49": 0.34, "F85": -0.2, "F86": -0.15}, "gap_eV": {"r²SCAN+rVV10": 2.08, "HSE06-D3(BJ)": 2.52}, "band_edges_from_the_vacuum_eV": {"r²SCAN+rVV10": {"highest_filled": -5.76, "lowest_empty": -3.68}, "HSE06-D3(BJ)": {"highest_filled": -6.02, "lowest_empty": -3.5}}, "dipole_e_Å": -0.31}]}, "structures": {"about": "Positions in Å of the reacting groups and the atoms that hold them, with the vacuum along +z. The minima and saddles are r²SCAN+rVV10's. The slab is periodic in its plane, so two bonded atoms may be printed a cell apart.", "the surface before the step": "Si28 5.77 4.08 11.04; Si37 3.84 1.36 12.96; Si39 7.69 1.36 12.96; Si46 5.77 2.71 12.95; Si49 5.77 4.09 14.85; Si56 3.84 5.43 14.87; Si58 7.69 5.43 14.87; F84 5.77 3.13 16.15", "the surface after the step": "Si28 5.76 4.08 11.00; Si37 3.82 1.32 12.94; Si39 7.71 1.32 12.94; Si46 5.77 2.61 12.82; Si49 5.76 5.18 16.12; Si56 3.71 5.67 15.05; Si58 7.82 5.67 15.05; F84 5.76 6.15 17.40; F85 5.76 3.71 16.77; F86 5.77 3.56 14.15"}, "run_times": ["search for the step's paths with the learned potential PET-MAD and D3(BJ), 2 runs (86 atoms): 573 to 5,903 s each on 16 vCPUs (AMD EPYC, Intel Xeon).", "starts for a second search with the learned potential PET-MAD and D3(BJ), 2 runs (86 atoms): 291 to 373 s each on 8 vCPUs (AMD EPYC).", "searches for saddles and their ends with a learned potential, and not DFT, 2 runs (86 atoms): 35 to 346 s each on one shared H100.", "search for the lowest product with the learned potential PET-MAD and D3(BJ) (86 atoms): 289 s on 16 vCPUs (AMD EPYC).", "single points of a molecule or a capped cluster in HSE06-D3(BJ), ωB97M-V, r²SCAN+rVV10, in a triple-zeta basis, in PySCF, 2 runs (32 to 34 atoms): 316 to 638 s each on 16 vCPUs (AMD EPYC, Intel Xeon).", "single points of a molecule or a capped cluster in HSE06-D3(BJ), ωB97M-V, r²SCAN+rVV10, in a triple-zeta basis, in PySCF (2 atoms): 13 s on 8 vCPUs (AMD EPYC).", "search for open lines to the bond with the learned potential PET-MAD and D3(BJ) (86 atoms): 407 s on 16 vCPUs (AMD EPYC).", "search for an intact product with the learned potential PET-MAD and D3(BJ) (86 atoms): 287 s on 16 vCPUs (AMD EPYC)."]}